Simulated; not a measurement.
{"formula": "Ta3N5", "space_group": "Cmcm", "property": "an insulator's gap by GW with its levels iterated, and r²SCAN's screening held", "method": {"name": "evGW₀, starting from the crystal as relaxed in r²SCAN", "program": "VASP 6.6.1; our DFT code", "as_run": ["evGW₀, by VASP on top of our DFT code's G₀W₀, on the structure that r²SCAN relaxed in our DFT code, without spin–orbit coupling or phonons. The levels in G are iterated, while the orbitals and the screening stay r²SCAN's."], "by_quantity": ["band gap, least direct gap: evGW₀"], "in_general": "The quasiparticle levels are put back into the Green's function until they reproduce themselves, while the orbitals and the screening stay r²SCAN's. That suits s and p semiconductors, and fails where r²SCAN's bands are poor. Spin–orbit coupling and phonons are left out. On nine simple solids it missed measured gaps, with phonons' effect removed, by 0.1 eV on average and 0.4 at worst. Our DFT code calculates the first step and VASP the further cycles. Our own scripts extrapolate the first step in plane waves and k-points, add the cycles' change, and interpolate onto denser bands."}, "notes": ["evGW₀, by VASP on top of our DFT code's G₀W₀, on the structure that r²SCAN relaxed in our DFT code, without spin–orbit coupling or phonons. The levels in G are iterated, while the orbitals and the screening stay r²SCAN's.", "Spin–orbit coupling on Ta can narrow the gap by tenths of an eV or more where its p or d states form a band edge, above all a degenerate one."], "values": {"band_gap_by_evGW₀_in_eV": 2.25, "least_direct_gap_by_evGW₀_in_eV": 2.52}, "structure": {"cell": {"a": 3.873, "b": 10.261, "c": 10.296}, "sites": [["Ta", "4c", 0, 0.1968, 0.25], ["Ta", "8f", 0, 0.1333, 0.56], ["N", "4c", 0, 0.763, 0.25], ["N", "8f", 0, 0.047, 0.1188], ["N", "8f", 0, 0.3079, 0.0741]], "relaxed_in": "r²SCAN", "starting_structure": "a measured one from the Crystallography Open Database"}, "notes_on_the_results": {"notes": ["Band gap by evGW₀: 2.25 eV, indirect, from a point near k = (0.29, 0, 0) to the zone-boundary point k = (0, 1, 0). The least direct gap is 2.52 eV, at a point near k = (0, 0.5, 0). Here k is in the reciprocal axes of the conventional cell.", "Between the two edge states r²SCAN gives a gap of 1.60 eV, one step of GW from it gives 2.19 and evGW₀ gives 2.25.", "One step keeps only the share Z of the correction, 0.76 at the top and 0.79 at the bottom, and iterating the levels restores part of the rest.", "Convergence: the first step is our DFT code's, extrapolated in its k-mesh and basis, with a remainder that is fitted to higher cutoffs in small cells. What the cycles add to it is VASP's, on 12 k-points with the screening cut off at 100 eV. The numerical error is about ±0.09 eV, its largest part from the first step's extrapolations."], "on_the_method": {"caveats": ["The numerical error is about ±0.09 eV, its largest part from the first step's extrapolations."], "uncertainty_of_the_calculation": {"band gap": "0.09 eV"}}}, "run_times": {"this_calculation": ["Our DFT code, G₀W₀@r²SCAN quasiparticle energies with their ground state, 5 runs (16 atoms): from 34 s (4 k-points, 528 bands, 100 eV screening cutoff) to 9.3 min (24 k-points, 528 bands, 100 eV screening cutoff) on 4 vCPUs (AMD EPYC), summing to 19 min.", "Our DFT code, G₀W₀@r²SCAN quasiparticle energies with their ground state (16 atoms, 4 k-points, 2,053 bands, 260 eV screening cutoff): 11 min on 16 vCPUs (Intel Xeon).", "Our DFT code, r²SCAN single point with band energies (16 atoms, 48 k-points, bands at 9 k-points): 10 s on 4 vCPUs (AMD EPYC)."]}}